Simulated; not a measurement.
{"formula": "Dy2CuGe4O12", "space_group": "P-1", "property": "magnetic ordering temperature, exchange couplings and magnons", "method": {"name": "r²SCAN+U (U = 3 eV on Cu) fit to collinear orders' energies, with a classical Monte Carlo", "program": "Our DFT code and UppASD 6.0.2", "known_error": "Our tests had too few crystals with such spins to give its error."}, "notes": ["These values belong to the calculated collinear order, which may well not be the real one, and another order would have others.", "The couplings are from the energies of collinear orders, with the relaxed crystal held. 14 runs were made, in cells of up to 38 atoms. The k-meshes have 24 to 36 points.", "Without a U, this fit gave KCuF₃ five times its measured temperature, so with spins on Cu its temperatures may be far too high.", "The model leaves out anisotropy, which can hold a collinear order against a small gain.", "The Curie–Weiss temperature is much rougher than an ordering temperature, and can have the wrong sign where couplings compete.", "A coupling's neighbours are the number of such pairs that an atom of its first site has, on average.", "With the same couplings, quantum spins S would have mean-field and Curie–Weiss temperatures (S + 1)/S times as large as these classical ones.", "With a U the couplings and magnons may still be too strong. Classical spins order too low, which can hide that in the temperature.", "The remaining notes are on the crystal's structure and ground state.", "Dy is calculated as trivalent, with its 4f electrons held in the core, so their moment and levels are left out. Its PAW file is pslibrary's, regenerated with an added f projector that was set by agreement with VASP.", "In our tests on ten oxides and oxychlorides of divalent Cu, the gap in r²SCAN with a U missed measured ones by 0.4 eV on average, and was from 1.0 too narrow to 0.4 too wide.", "r²SCAN+U can choose the wrong magnetic order, or give one to a crystal that really has none."], "caution": "Some of these results are doubtful; see the notes after them.", "values": {"curie_temperature_without_4f_moments_K": null, "mean_field_temperature_without_4f_moments_K": null, "curie_weiss_temperature_without_4f_moments_K": -0.78, "model_keeps_the_order": false, "magnon_bandwidth_meV": null, "mean_spins_with_what_they_induce_μB": {"Cu": 1.0}, "chief_couplings": [{"pair": "Cu–Cu", "distance_Å": 4.92, "neighbours": 2, "J_meV": 0.0}, {"pair": "Cu–Cu", "distance_Å": 7.19, "neighbours": 2, "J_meV": 0.0}, {"pair": "Cu–Cu", "distance_Å": 7.79, "neighbours": 2, "J_meV": -0.05}, {"pair": "Cu–Cu", "distance_Å": 7.91, "neighbours": 2, "J_meV": 0.0}, {"pair": "Cu–Cu", "distance_Å": 8.3, "neighbours": 2, "J_meV": -0.01}, {"pair": "Cu–Cu", "distance_Å": 9.03, "neighbours": 2, "J_meV": 0.0}, {"pair": "Cu–Cu", "distance_Å": 9.11, "neighbours": 2, "J_meV": -0.03}]}, "structure": {"cell": {"a": 4.922, "b": 7.194, "c": 7.909, "alpha": 66.44, "beta": 87.24, "gamma": 77.54}, "sites": [["Dy", "2i", 0.0474, 0.7685, 0.4537], ["Cu", "1a", 0, 0, 0], ["Ge", "2i", 0.4206, 0.3817, 0.7948], ["Ge", "2i", 0.4612, 0.1659, 0.2226], ["O", "2i", 0.2189, 0.4223, 0.6053], ["O", "2i", 0.2283, 0.0651, 0.3887], ["O", "2i", 0.2475, 0.0078, 0.7969], ["O", "2i", 0.2525, 0.7733, 0.1926], ["O", "2i", 0.2663, 0.3009, 0.01], ["O", "2i", 0.413, 0.6547, 0.7157]], "relaxed_in": "r²SCAN+U (U = 3 eV on Cu)", "starting_structure": "a measured one from the Crystallography Open Database"}, "ground_state": {"method": "r²SCAN+U", "program": "our DFT code", "energy_above_hull_meV_per_atom": 18, "magnetic_order_without_4f_moments": "ferromagnetic", "kind_of_order_is_decided_in_this_method": false}, "notes_on_the_results": {"notes": ["They are fitted to E = −Σ J e·e over pairs of unit vectors, so a positive J favours parallel spins. There are 7 couplings, out to 9.1 Å, which take in those of longer bonds. They have as many terms as there are energies, so nothing tests the fit. The 4f spins of Dy are left out, since those electrons are held in the core. So these results are for the other spins alone. In the real crystal the 4f spins couple to those, which can change the order, its temperature and its magnons, most where the other spins' own couplings are weak. One of the orders lies 0.17 meV per spin below the calculated order.", "All of one atom's couplings add up to: Cu −0.20 meV.", "Cooled in UppASD, the model ends in another collinear order, 0.17 meV per spin below this order. In that state the Cu–Cu pairs at 7.79 Å that are parallel in this order have a mean cosine of −1.00, and the Cu–Cu pairs at 9.11 Å that are parallel in this order have a mean cosine of −1.00.", "In a classical Monte Carlo (UppASD) the cooled state orders at 0.14 K, against 0.50 K in mean field. Since that state isn't the collinear order that was calculated, neither of its temperatures is given as a value. In one direction the order has next to no stiffness, so the Monte Carlo's figure depends much on the shape of the sample that was simulated, and isn't given as a value.", "The remaining notes are on the crystal's structure and ground state.", "The magnetic order is undecided, since the lowest states are too close to rank with confidence.", "The gap depends on the order: in r²SCAN+U and on the same k-points, another state, with opposed spins and no net moment, has a gap that is 0.09 eV wider."]}, "run_times": {"this_property": ["Our DFT code, r²SCAN+U single point, 14 runs (38 atoms, spin-polarised): from 16 s (24 k-points) to 34 s (36 k-points) on 16 vCPUs (AMD EPYC), summing to 5.3 min.", "UppASD, classical Heisenberg Monte Carlo temperature scan with the model's ground state (1 spin and 7 couplings per cell, supercells of some thousands of spins): 36 s on 16 vCPUs (AMD EPYC).", "Together these used 94 vCPU-minutes."]}}